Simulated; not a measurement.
{"reaction": "SiH3(CH2Ph) → SiH2 + toluene", "what": "Reductive elimination of H–CH2Ph from (benzyl)silane, in the gas", "ligands": {"CH2Ph": "benzyl"}, "about": "Each species is calculated as one uncharged molecule in vacuum, in its lowest form found, whatever its form in a real solid, liquid or vapour. Molecules are chosen to fill series, and some have never been made.", "series": ["Reductive elimination of H–X from SiH3X, in the gas"], "method": {"program": "The DFT code, in Gaussian basis sets, with all electrons and scalar relativity (X2C).", "structures": "Shapes, conformers and spins were searched with the learned potential OrbMol-v2. The lowest few of each spin were then relaxed in PBE0-D3(BJ), which also gave the harmonic vibrations. That used x2c-TZVPPall on C and H, and the energies' basis on other atoms.", "energies": "Single points on those structures, each with a search for lower electronic states, in x2c-TZVPPall (quadruple zeta from K on) with added diffuse functions, and with no counterpoise correction. Open shells are unrestricted, and so is a singlet where that lowers it. Each species has the spin that is lowest in ωB97M-V, which is the main method. ωB97M(2) is a double hybrid.", "CCSD(T)": "On restricted Hartree–Fock orbitals, in x2c-TZVPPall, plus MP2's change on going to x2c-QZVPPall with added diffuse functions. Hf to Hg instead have cc-pwCVTZ-PP and cc-pwCVQZ-PP, with core potentials. The valence is correlated, with any shells just under it, and the rest is frozen. It isn't extrapolated to a complete basis.", "thermal_terms": "An ideal gas at 1 bar, of rigid rotors with PBE0-D3(BJ)'s unscaled harmonic vibrations. The entropy of modes under about 100 cm⁻¹ is damped by Grimme's formula. Only one conformer counts, so entropies and free energies of floppy molecules are rough. All the methods share these terms, and the spin–orbit shift.", "charges_and_bond_orders": "Intrinsic charges and spin populations come from the DFT code's own form of intrinsic atomic orbitals, and bond orders are Wiberg–Mayer indices in similar orbitals.", "spin_orbit_coupling": "Only degenerate radicals' first-order lowering is counted, from their PBE0 orbitals, or for a free atom from the DFT code's built-in PBE atom."}, "check_against_measurements": "On 16 measured enthalpies of reductive elimination (of H2, CH4, SiH4 or a halogen, mostly from groups 13 and 14), ωB97M-V is off by a mean of 11 kJ/mol (3.7%), and passes the marks that were set beforehand. Its changes between like molecules are 14% off, and 16 of the 16 clear ones have the right sign. The other methods' mean errors are PBE0-D3(BJ) 2.6% on 17, r²SCAN-D4 5.1% on 17, ωB97M(2) 2.3%, CCSD(T) 2.1% on 17. Cases that the two ωB97M functionals were probably fitted to don't count for those.", "check_of_the_search": "Of 139 random reactions that were searched again, with 2.5 times the effort and other random starts, 0 of 263 species and 2 of 32 saddles came out over 4 kJ/mol lower. The largest fall in a barrier was 41 kJ/mol (13%). The reaction enthalpies moved by a mean of 0.1 kJ/mol (0.04%). That leaves out 1 whose repeat hadn't ended.", "products_less_reactants": {"enthalpy_at_298_K_kJ_per_mol": {"ωB97M-V": 223.0, "PBE0-D3(BJ)": 239.3, "r²SCAN-D4": 245.2, "ωB97M(2)": 228.2, "CCSD(T)": 224.6}, "agreement": "The 5 values agree on its sign. They span 22 kJ/mol, or 10% of ωB97M-V's.", "its_parts_kJ_per_mol": {"ωB97M-V electronic energy": 227.7, "spin–orbit shift": 0.0, "PBE0-D3(BJ) zero-point energy": -9.6, "heating to 298 K": 4.9}, "PBE0-D3(BJ)_entropy_at_298_K_J_per_mol_K": 161, "ωB97M-V_Gibbs_energy_at_1_bar_kJ_per_mol": {"298 K": 175, "500 K": 142, "700 K": 110}, "D3(BJ)_dispersion's_part_of_PBE0's_value_kJ_per_mol": 10.1}, "barrier": {"path": "One step, in the reactant's spin, in which a hydrogen moves from the centre to the ligand, which leaves. No other mechanism was searched, and one may be faster.", "search": "It's the lowest found in 24 tries with the learned potential OrbMol-v2, refined in PBE0-D3(BJ). Only the potential's own saddle, which lies close by, was followed downhill to both sides.", "check_against_measurements": "A check on 9 measured activation energies (of β-hydride elimination from alkyls of B, Al and Ga, and of the decay of SiH4, Si2H6 and GeH4) missed its marks, as only 5 gave a saddle in PBE0. With ωB97M-V added for such saddles, 9 of the same cases give one, and ωB97M-V is off by a mean of 10 kJ/mol (6.3%), and most on Si2H6, whose saddle lies under its products. Its changes between like molecules are 83% off, and too few are clear for a verdict.", "from_the_separate_reactants_to_the_saddle_without_tunnelling": {"enthalpy_at_298_K_kJ_per_mol": {"ωB97M-V": 290.6, "PBE0-D3(BJ)": 273.4, "r²SCAN-D4": 264.8, "ωB97M(2)": 293.3, "CCSD(T)": 283.0}, "agreement": "The 5 values agree on its sign. They span 29 kJ/mol, or 10% of ωB97M-V's.", "its_parts_kJ_per_mol": {"ωB97M-V electronic energy": 297.8, "spin–orbit shift": 0.0, "PBE0-D3(BJ) zero-point energy": -7.6, "heating to 298 K": 0.5}, "PBE0-D3(BJ)_entropy_at_298_K_J_per_mol_K": 9, "ωB97M-V_Gibbs_energy_at_1_bar_kJ_per_mol": {"298 K": 288, "500 K": 286, "700 K": 285}, "D3(BJ)_dispersion's_part_of_PBE0's_value_kJ_per_mol": -0.3}, "saddle_in_PBE0-D3(BJ)": {"imaginary_wavenumber_cm⁻¹": 1137, "breaking": [{"bond": "Si–H", "length_Å": 1.507, "order": 0.72}, {"bond": "Si–C", "length_Å": 2.334, "order": 0.69}], "forming": [{"bond": "C–H", "length_Å": 1.585, "order": 0.24}], "moving_hydrogen's_intrinsic_charge_e": 0.05, "centre's_intrinsic_charge_e": 0.2, "atoms_Å": "Si 0.000 0.000 0.000; H -0.027 1.474 -0.194; H 1.398 -0.553 -0.095; H -0.577 -0.281 1.346; C 2.878 2.518 0.119; C 3.756 3.260 -0.651; C 4.767 2.628 -1.363; C 4.893 1.249 -1.293; C 4.016 0.508 -0.517; C 2.999 1.131 0.207; C 2.068 0.342 1.027; H 2.083 3.016 0.664; H 3.650 4.337 -0.700; H 5.452 3.208 -1.968; H 5.679 0.747 -1.844; H 4.124 -0.570 -0.464; H 1.599 0.900 1.830; H 2.487 -0.585 1.412"}}, "rates": {"method": "Transition-state theory for this one path, with no tunnelling or recrossing. It's capped where the step or its reverse would outrun the collisions of hard spheres 5 Å across. It's the forward rate alone, in the high-pressure limit, so a small molecule at a reactor's pressure can be far slower, and a surface far faster. The rates aren't checked against measurements, and an error of 10 kJ/mol changes one 8-fold at 300 °C. The methods share their entropies, whose error can be tenfold too, and isn't in the spread.", "200 °C": {"log10_of_the_rate_per_s": {"ωB97M-V": -18.6, "PBE0-D3(BJ)": -16.7, "r²SCAN-D4": -15.8, "ωB97M(2)": -18.9, "CCSD(T)": -17.8}, "spread_across_methods_in_powers_of_ten": 3.1, "in_ωB97M-V": {"set_by": "the saddle", "ΔH_kJ_per_mol": 291, "log10_of_the_prefactor_of_exp(−ΔH/RT)_per_s": 13.5}}, "300 °C": {"log10_of_the_rate_per_s": {"ωB97M-V": -12.9, "PBE0-D3(BJ)": -11.4, "r²SCAN-D4": -10.6, "ωB97M(2)": -13.2, "CCSD(T)": -12.2}, "spread_across_methods_in_powers_of_ten": 2.6, "in_ωB97M-V": {"set_by": "the saddle", "ΔH_kJ_per_mol": 290, "log10_of_the_prefactor_of_exp(−ΔH/RT)_per_s": 13.5}}, "400 °C": {"log10_of_the_rate_per_s": {"ωB97M-V": -8.9, "PBE0-D3(BJ)": -7.6, "r²SCAN-D4": -6.9, "ωB97M(2)": -9.2, "CCSD(T)": -8.4}, "spread_across_methods_in_powers_of_ten": 2.2, "in_ωB97M-V": {"set_by": "the saddle", "ΔH_kJ_per_mol": 290, "log10_of_the_prefactor_of_exp(−ΔH/RT)_per_s": 13.5}}}, "species": [{"species": "SiH3(CH2Ph)", "name": "(benzyl)silane", "formula": "C7H10Si", "spin": "singlet", "starts_relaxed": {"by the learned potential": 24, "by DFT, until clearly higher": 1}, "in_PBE0-D3(BJ)": {"bonds_to_the_centre": [{"ligand": "H", "count": 3, "distances_Å": {"Si–H": 1.486}, "bond_order": 0.96, "relaxed_force_constant_N_per_m": 282, "ligand's_intrinsic_charge_e": -0.12}, {"ligand": "CH2Ph", "count": 1, "distances_Å": {"Si–C": 1.885}, "bond_order": 0.9, "relaxed_force_constant_N_per_m": 268, "ligand's_intrinsic_charge_e": -0.27}], "angles_degrees": {"C–Si–H": [110, 111], "H–Si–H": [109]}, "centre's_charge_e": {"intrinsic": 0.65, "Bader": 2.71}, "dipole_moment_D": 0.57, "highest_filled_level_eV": -6.84, "orbital_gap_eV": 6.52, "zero_point_energy_kJ_per_mol": 376.8, "entropy_at_298_K_J_per_mol_K": 369, "strongest_harmonic_infrared_bands_[cm⁻¹,km/mol]": [[839, 44], [920, 240], [940, 55], [2205, 155], [2222, 163]], "atoms_Å": "Si 0.000 0.000 0.000; H 0.232 -0.652 -1.315; H -0.853 -0.889 0.834; H -0.715 1.284 -0.219; C 2.450 2.604 0.154; C 3.228 3.434 -0.637; C 4.091 2.894 -1.579; C 4.168 1.517 -1.720; C 3.389 0.689 -0.927; C 2.520 1.219 0.024; C 1.650 0.325 0.852; H 1.778 3.036 0.888; H 3.161 4.509 -0.515; H 4.701 3.542 -2.196; H 4.841 1.082 -2.450; H 3.456 -0.387 -1.044; H 1.448 0.772 1.829; H 2.137 -0.636 1.032"}}, {"species": "SiH2", "name": "silylene", "formula": "H2Si", "spin": "singlet", "spins_tried": ["singlet", "triplet"], "starts_relaxed": {"by the learned potential": 14, "by DFT, until clearly higher": 6}, "in_PBE0-D3(BJ)": {"bonds_to_the_centre": [{"ligand": "H", "count": 2, "distances_Å": {"Si–H": 1.525}, "bond_order": 0.98, "relaxed_force_constant_N_per_m": 239, "ligand's_intrinsic_charge_e": -0.12}], "angles_degrees": {"H–Si–H": [91]}, "centre's_charge_e": {"intrinsic": 0.23, "Bader": 1.36}, "dipole_moment_D": 0.16, "highest_filled_level_eV": -6.89, "orbital_gap_eV": 3.77, "zero_point_energy_kJ_per_mol": 30.5, "entropy_at_298_K_J_per_mol_K": 208, "strongest_harmonic_infrared_bands_[cm⁻¹,km/mol]": [[1009, 74], [2042, 479]], "atoms_Å": "Si 0.000 0.000 0.000; H -1.239 -0.856 0.246; H 0.580 -1.053 -0.939"}}, {"species": "toluene", "name": "toluene", "formula": "C7H8", "smiles": "Cc1ccccc1", "spin": "singlet"}], "run_times": ["search over shapes, conformers and spins, with the learned potential OrbMol-v2, 3 runs (3 to 18 atoms): 11 to 38 s each on 4 vCPUs (AMD EPYC).", "PBE0-D3(BJ) relaxations and vibrations, in the DFT code (18 atoms): 73 s on 8 vCPUs (AMD EPYC).", "single points in four functionals, with PBE0's charges and bond orders, in the DFT code, 2 runs (18 atoms): 94 to 127 s each on 8 vCPUs (AMD EPYC).", "PBE0-D3(BJ) relaxations and vibrations, in the DFT code, 2 runs (3 to 15 atoms): 23 to 61 s each on 4 vCPUs (AMD EPYC, Intel Xeon).", "single points in four functionals, with PBE0's charges and bond orders, in the DFT code, 2 runs (3 to 15 atoms): 11 to 68 s each on 4 vCPUs (AMD EPYC).", "CCSD(T) in a triple-zeta basis, and MP2 in a quadruple-zeta one, in the DFT code, 3 runs (15 to 18 atoms): 62 to 311 s each on 16 vCPUs (AMD EPYC).", "CCSD(T) in a triple-zeta basis, and MP2 in a quadruple-zeta one, in the DFT code (3 atoms): 5 s on 4 vCPUs (AMD EPYC).", "search for the saddle point, with the learned potential OrbMol-v2 (18 atoms): 260 s on 4 vCPUs (AMD EPYC).", "PBE0-D3(BJ) saddle search and vibrations, in the DFT code (18 atoms): 88 s on 8 vCPUs (AMD EPYC)."]}